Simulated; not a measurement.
{"formula": "Rb4BeAs2", "space_group": "R-3m", "property": "refractive index and optical absorption", "method": {"name": "r²SCAN+rVV10 by independent particles, moved to HSE06's gap, without excitons, local fields, phonons or spin–orbit coupling", "program": "dft", "known_error": "In our tests on 54 crystals with direct gaps over 1.2 eV, it missed the refractive index measured below the gap by 3% on average, while Abbe numbers were about a quarter too high, and absorption near the edge was often only half the measured."}, "notes": ["The onsets share the error of HSE06's gap. In our tests on 150 semiconductors to which it gave 1 to 4 eV, HSE06 missed the measured gap by 0.3 eV on average, and was up to about 1 eV too narrow in ionic ones.", "The remaining notes are on the crystal's structure and ground state.", "The gap in r²SCAN+rVV10 is typically 20 to 30% too narrow, by our tests."], "caution": "Some of these results are doubtful; see the notes after them.", "values": {"refractive_index_at_long_wavelengths": 2.18, "electronic_permittivity": 4.74, "refractive_index_at_589_nm": 2.52, "refractive_index_at_589_nm_by_polarisation": {"across c": 2.36, "along c": 2.81}, "birefringence_at_long_wavelengths": 0.269, "birefringence_at_589_nm": 0.459, "abbe_number": null, "onset_of_direct_absorption_at_1_per_μm_eV": 2.33, "onset_above_band_gap_eV": 0.89, "onset_of_direct_absorption_at_10_per_μm_eV": 2.66, "direct_absorption_at_589_nm_per_μm": 0.43, "efficiency_of_an_ideal_solar_cell_0.5_μm_thick_by_direct_absorption_percent": 12.2}, "structure": {"cell": {"a": 5.874, "c": 26.46}, "sites": [["Rb", "6c", 0, 0, 0.2084], ["Rb", "6c", 0, 0, 0.3714], ["Be", "3a", 0, 0, 0], ["As", "6c", 0, 0, 0.0782]], "relaxed_in": "r²SCAN+rVV10", "starting_structure": "a calculated one, made by putting other elements into a structure from the Materials Project or the Crystallography Open Database and relaxing it with the learned potential PET-OMat"}, "ground_state": {"method": "r²SCAN+rVV10", "program": "dft", "energy_above_hull_meV_per_atom": 0, "magnetic_order": "none"}, "notes_on_the_results": {"notes": ["Every transition is moved up by 0.33 eV, which makes the least direct gap 1.57 eV, as in HSE06. The band gap in HSE06 is 1.44 eV, and without phonons nothing is absorbed between the two.", "The transition across r²SCAN+rVV10's least direct gap, at Γ, is forbidden or nearly so: its Kane energy 2|p|²/m is under 0.01 eV. The first transition at that point whose mean Kane energy is 1 eV or more lies 0.81 eV higher.", "Direct absorption that is under 1 per μm, but can still matter in a thick piece, begins at the least direct gap of 1.57 eV.", "The polarisations' onsets lie close together: their spread, from where one reaches 1 per μm to where all do, is 0.05 eV.", "Up to 9 eV, the mean ε₂, smoothed by 0.1 eV, has peaks of 5.2 at 2.9 eV, 9.7 at 3.6 eV and 5.9 at 5.8 eV.", "Light of 589 nm lies above the direct gap, so the index there is the real part of a complex one, which we haven't tested and which can change fast with the wavelength. The mean index rises by 0.4856 from 656 to 486 nm, for an Abbe number of 3.1, which doesn't count, since the crystal absorbs at or near those wavelengths.", "Sunlight (AM1.5G) offers 31.2 mA/cm² above the band gap of 1.44 eV, of which a film 500 nm thick on a mirror, with no reflection at its front, absorbs 11.8 by direct transitions. With only the radiative loss of a perfect absorber with that gap, a film's efficiency would be 12.2%."]}, "run_times": {"this_property": ["HSE06 single point with band energies (7 atoms, 64 k-points, bands at 2 k-points): 18 s on 16 vCPUs (AMD EPYC).", "r²SCAN+rVV10 single point with independent-particle optics (7 atoms, 108 k-points, 79 bands, k·p interpolation between the k-points): 27 s on 4 vCPUs (AMD EPYC).", "r²SCAN+rVV10 single point with independent-particle optics (7 atoms, 108 k-points, 1 k-point for the optics, 13 empty bands): 15 s on 4 vCPUs (AMD EPYC).", "Together these used 7.6 vCPU-minutes."]}}